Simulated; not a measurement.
{"formula": "AgBiP2Se6", "space_group": "R-3", "property": "an insulator's gap by self-consistent GW, the same whatever the starting functional", "method": {"name": "QSGW, starting from the crystal as relaxed in r²SCAN+rVV10", "program": "VASP 6.6.1; our DFT code", "as_run": ["QSGW, by VASP on top of our DFT code's G₀W₀, on the structure that r²SCAN+rVV10 relaxed in our DFT code, without spin–orbit coupling or phonons. Starting from HSE06, the levels and orbitals are iterated in both G and the screening."], "by_quantity": ["band gap, least direct gap: QSGW"], "in_general": "Quasiparticle self-consistent GW iterates the levels and orbitals until they reproduce themselves, so it doesn't depend on the starting functional. Its screening lacks the attraction between electrons and holes and is too weak, so its gaps were 0.55 eV wider than measured ones on average over 154 crystals (Großmann and colleagues, 2025). Spin–orbit coupling and phonons, which both narrow gaps, are left out. Our DFT code calculates the first step and VASP the further cycles. Our own scripts extrapolate the first step in plane waves and k-points, add the cycles' change, corrected for their coarse mesh, and interpolate onto denser bands."}, "notes": ["QSGW, by VASP on top of our DFT code's G₀W₀, on the structure that r²SCAN+rVV10 relaxed in our DFT code, without spin–orbit coupling or phonons. Starting from HSE06, the levels and orbitals are iterated in both G and the screening."], "values": {"band_gap_by_QSGW_in_eV": 2.49, "least_direct_gap_by_QSGW_in_eV": 2.53}, "structure": {"cell": {"a": 6.665, "c": 40.044}, "sites": [["Ag", "6c", 0, 0, 0.0932], ["Bi", "6c", 0, 0, 0.4125], ["P", "6c", 0, 0, 0.2223], ["P", "6c", 0, 0, 0.2789], ["Se", "18f", 0.0009, 0.3746, 0.6274], ["Se", "18f", 0.0113, 0.6475, 0.8716]], "relaxed_in": "r²SCAN+rVV10", "starting_structure": "a measured one from the Crystallography Open Database"}, "notes_on_the_results": {"notes": ["Band gap by QSGW: 2.49 eV, indirect, from a point near k = (0.03, 0.13, 0) to Γ. At their nearest, the two edges' k-points lie 0.17 Å⁻¹ apart. The least direct gap is 2.53 eV, at Γ. Here k is in the reciprocal axes of the conventional cell.", "Between the two edge states HSE06 gives a gap of 2.06 eV, one step of GW from it gives 2.38 and QSGW gives 2.49.", "Spin–orbit coupling narrows r²SCAN's gap by 0.37 eV, which isn't included."], "on_the_method": {"caveats": ["The numerical error is about ±0.14 eV, its largest part from the last cycles' scatter."], "uncertainty_of_the_calculation": {"band gap": "0.14 eV"}}}, "run_times": {"this_calculation": ["Our DFT code, G₀W₀@HSE06 quasiparticle energies with their ground state (20 atoms, 4 k-points, 1,306 bands, 100 eV screening cutoff): 22 s on 16 vCPUs (AMD EPYC).", "Our DFT code, G₀W₀@HSE06 quasiparticle energies with their ground state (20 atoms, 16 k-points, 1,306 bands, 100 eV screening cutoff): 45 s on 60 vCPUs (AMD EPYC).", "Our DFT code, G₀W₀@r²SCAN quasiparticle energies with their ground state, 2 runs (20 atoms, 1 k-point): 18 s (1,306 bands, 100 eV screening cutoff) and 29 s (1,402 bands, 105 eV screening cutoff) on 4 vCPUs (AMD EPYC).", "Our DFT code, G₀W₀@r²SCAN quasiparticle energies with their ground state (20 atoms, 1 k-point, 2,619 bands, 165 eV screening cutoff): 17 s on 16 vCPUs (AMD EPYC).", "Our DFT code, G₀W₀@r²SCAN quasiparticle energies with their ground state (20 atoms, 1 k-point, 5,036 bands, 260 eV screening cutoff): 55 s on 60 vCPUs (AMD EPYC).", "Our DFT code, r²SCAN+rVV10 single point with band energies (20 atoms, 25 k-points, bands at 2 k-points): 8 s on 4 vCPUs (AMD EPYC).", "Our DFT code, r²SCAN single point (20 atoms, 25 k-points): 11 s on 4 vCPUs (AMD EPYC).", "Our DFT code, r²SCAN single point (20 atoms, 98 k-points): 10 s on 16 vCPUs (AMD EPYC).", "Our DFT code, r²SCAN single point with band energies, 3 runs (20 atoms, 25 k-points): from 8 s (bands at 19 k-points) to 10 s (bands at 41 k-points) on 16 vCPUs (AMD EPYC), summing to 27 s.", "Our DFT code, r²SCAN single point with band energies (20 atoms, 25 k-points, bands at 2 k-points): 8 s on 4 vCPUs (AMD EPYC).", "Our DFT code, r²SCAN+SOC single point with band energies (20 atoms, 25 k-points, with a search for the band edges over many further k-points): 20 s on 16 vCPUs (AMD EPYC)."]}}